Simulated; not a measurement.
{"formula": "SrCa3Ru2O8", "space_group": "Iba2", "property": "orbital make-up of the electronic states", "method": {"name": "r²SCAN, with Löwdin's projections of the states", "program": "our DFT code", "known_error": "In our tests on 61 crystals, our DFT code and VASP agreed within 0.05 eV on a centre and 1 point on a share nine times in ten, but another choice of orbitals often changes a share by 10 to 60% of itself, and typically moves a centre by 0.1 eV, or by 0.3 for an early metal's d and 0.7 for a metal's p."}, "notes": ["Our DFT code projects the states on free atoms' orbitals, made orthogonal by Löwdin's method, and our own script averages over energy, so counts and shares are approximate.", "A shell's centre is the mean energy of the middle 80% of its filled states, over all its element's atoms, and its marks are the means around their 10% and 90% points. Its count includes its share of the bonds, so a formally empty shell has one too.", "What a shell has below the lowest energy that is counted, as in the 2s bands of N, O and F, is left out, so its count can be short.", "Energies are from the Fermi level, and states are counted down to −12 eV. A shell may have gaps between its marks, so its centre is a mean and needn't be a level. Weight in a distant band can pull a mark far out, and the centre too.", "Densities of states are of both spins, and are converged to about 5%, except beside narrow peaks and in dips. Those at the Fermi level are averaged over about 0.1 eV, so beside a steep edge they take in its tail.", "The rest of the states lies in shells that aren't named, such as most elements' outer s, or in no orbital, as between the atoms. Most metals' empty p shells aren't projected on, so their neighbours' counts and shares take in part of that weight.", "The empty d shells of Sr and Ca are projected on for the shares, and not for the counts.", "The d shells of Sr and Ca are wide enough to take in part of the neighbours' states, so their weight at the Fermi level can be too high.", "The remaining notes are on the crystal's structure and ground state.", "Without a U, r²SCAN can turn an insulating oxide or halide with moments into a metal.", "r²SCAN can give a metal moments that are too large, or that the real one lacks, and can choose the wrong order."], "caution": "The crystal's structure or ground state is in some doubt; see the notes after the results.", "values": {"filled_shells": {"Ru 4d": {"electrons_per_atom": 5.9, "centre_eV": -4.01, "lower_mark_eV": -7.4, "upper_mark_eV": -0.5}, "O 2p": {"electrons_per_atom": 5.1, "centre_eV": -4.04, "lower_mark_eV": -6.7, "upper_mark_eV": -2.1}}, "states_at_the_fermi_level_per_eV_per_atom": 0.19, "mean_states_per_eV_per_atom_in_ranges_from_the_fermi_level": {"−1.5 to 0 eV": 0.34, "−0.3 to 0 eV": 0.27, "0 to 0.3 eV": 0.15, "0 to 1.5 eV": 0.19}, "shares_at_the_fermi_level_percent": {"Ru 4d": 67, "O 2p": 27, "Ca 3d": 2, "Sr 4d": 1, "the rest": 3}, "states_at_the_fermi_level_per_eV_per_atom_of_its_element": {"Sr 4d": 0.021, "Ca 3d": 0.022, "Ru 4d": 0.9, "O 2p": 0.09}}, "structure": {"cell": {"a": 5.328, "b": 5.328, "c": 25.18}, "sites": [["Sr", "4a", 0, 0, 0], ["Ca", "4a", 0, 0, 0.1526], ["Ca", "4b", 0, 0.5, 0.2487], ["Ca", "4b", 0, 0.5, 0.3999], ["Ru", "4a", 0, 0, 0.3238], ["Ru", "4b", 0, 0.5, 0.0781], ["O", "4a", 0, 0, 0.2423], ["O", "4a", 0, 0, 0.4047], ["O", "4b", 0, 0.5, 0.1594], ["O", "4b", 0, 0.5, 0.4936], ["O", "8c", 0.1852, 0.3148, 0.3242], ["O", "8c", 0.1937, 0.1937, 0.5795]], "relaxed_in": "r²SCAN", "starting_structure": "a calculated one from the Materials Project"}, "ground_state": {"method": "r²SCAN", "program": "our DFT code", "energy_above_hull_meV_per_atom": 37, "magnetic_order": "ferromagnetic", "kind_of_order_is_decided_in_this_method": false}, "notes_on_the_results": {"notes": ["Within 1.5 eV of the Fermi level the density of states, per eV and atom and averaged over about 0.1 eV, is highest (0.46) at −1.40 eV. It stays above half of that from −1.58 to −0.08 eV, which reaches beyond those 1.5 eV. Within 1.5 eV of the Fermi level it is lowest (0.017) at +1.35 eV.", "The remaining notes are on the crystal's structure and ground state.", "The magnetic order is undecided, since the lowest states are too close to rank with confidence.", "The ground state leaves out spin–orbit coupling, which is strong on Ru, and can change or remove the moments, and with them the order and any gap."]}, "run_times": {"this_property": ["Our DFT code, r²SCAN single point with density of states, 2 runs (28 atoms, 7×7×7 k-mesh, 13×13×13 k-mesh for the density of states, spin-polarised): 19 to 23 min each on 16 vCPUs (AMD EPYC).", "Of these, the runs added for the analysis of the shells (methods run: r²SCAN) used 5.2 vCPU-hours.", "Of these, the runs added for the analysis of the Fermi level (methods run: r²SCAN) used 6.1 vCPU-hours.", "A calculation may also rest on runs that weren't added for it."]}}